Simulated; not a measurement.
{"formula": "Rb2LaUSe4", "space_group": "P2/m", "property": "band gap", "method": {"name": "HSE06, without phonons or spin–orbit coupling", "program": "dft", "known_error": "We have no test on such magnets, and in our tests on four magnetic dioxides of actinides HSE06 missed the measured gap by 0.3 eV on average."}, "notes": ["Whether the gap is direct is judged in the zone of the magnetic cell, which is twice as large as the crystal's primitive cell and folds its bands.", "HSE06 with spin–orbit coupling isn't set up here for magnets.", "Spin–orbit coupling, which is left out, splits a partly filled f shell, and may change this gap markedly.", "The remaining notes are on the crystal's structure and ground state.", "A partly filled 5f shell has several states in r²SCAN, and a calculation can end in one that is up to 0.1 eV per atom above the lowest, with another gap and another ranking of the magnetic orders.", "The ground state's moments on uranium are the spins alone, without the orbital moments that spin–orbit coupling brings. The real moments on uranium, and their order, may be quite different, or they may vanish.", "r²SCAN puts the filled 5f levels of uranium too high and the empty ones too low, so the real gap may be much wider than r²SCAN's.", "r²SCAN+rVV10 can choose the wrong magnetic order, or give one to a crystal that really has none."], "structure": {"cell": {"a": 7.608, "b": 4.389, "c": 8.283, "beta": 107.78}, "sites": [["Rb", "1a", 0, 0, 0], ["Rb", "1e", 0.5, 0.5, 0], ["La", "1f", 0, 0.5, 0.5], ["U", "1g", 0.5, 0, 0.5], ["Se", "2m", 0.2398, 0, 0.7042], ["Se", "2n", 0.2699, 0.5, 0.2972]], "relaxed_in": "r²SCAN+rVV10", "starting_structure": "a calculated one from the Alexandria database"}, "values": {"band_gap_eV": 1.15, "gap_type": "direct", "least_direct_gap_eV": 1.15, "band_gap_with_spin_orbit_eV": null}, "ground_state": {"method": "r²SCAN+rVV10", "program": "dft", "energy_above_hull_meV_per_atom": 1, "band_gap_eV": null, "band_gap_with_spin_orbit_eV": null, "magnetic_order": "antiferromagnetic"}, "notes_on_the_results": {"notes": ["HSE06 was started in more than one way, since it can stay in whichever state of an open shell it begins with.", "The run that is given began from a filling of the orbitals that a search in PBEsol+U had found, with a U on the d or f orbitals in its semilocal first stage alone.", "It ends 0.8 meV per atom below the state that HSE06 reaches from r²SCAN+rVV10's moments alone, on the same structure.", "Another state of the electrons lies only 0.8 meV per atom above this one in HSE06, and has a gap of about 1.0 eV, so the result hangs on a very small difference in energy."]}, "run_times": {"this_property": ["HSE06 single point with band energies (16 atoms, 18 k-points, bands at 7 k-points, spin-polarised): 29 min on 16 vCPUs (Intel Xeon).", "HSE06 single point with band energies (16 atoms, 18 k-points, bands at 7 k-points, spin-polarised): 6.4 min on 32 vCPUs (AMD EPYC).", "PBEsol+U single point, 2 runs (16 atoms, 6 k-points, spin-polarised): 18 to 67 s each on 4 vCPUs (Intel Xeon).", "PBEsol+U search for the lowest filling of the orbitals (16 atoms, 6 k-points, spin-polarised, light settings): 8.6 min on 4 vCPUs (Intel Xeon).", "Together these used 12 vCPU-hours."]}}